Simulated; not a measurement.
{"material": "amorphous Co₆₈Fe₁₈B₉Sc₅", "nominal_atomic_percent": {"B": 9.0, "Co": 68.0, "Fe": 18.0, "Sc": 5.0}, "how_its_cells_were_made": "The learned potential PET-OMat-S 1.0 cooled 4 melts of about 100 atoms (starting temperature 2600 to 3000 K) at 72 to 83 K/ps, with its pressure corrected to DFT's, to 45% of their starting temperature, and then to 300 K in a few ps. VASP, in r²SCAN at one k-point, with collinear spin from a ferromagnetic start, then relaxed each glass's atoms and volume at 0 K. So fast a quench leaves more disorder than a real glass has, and the composition may really crystallise or unmix.", "cell": "Number 1 of 4. One cell's values scatter about the glass's.", "atoms_in_the_cell": {"B": 9, "Co": 68, "Fe": 18, "Sc": 5}, "structure": {"method": "A learned potential's quench, relaxed in r²SCAN by VASP.", "cubic_cell_side_angstrom": 10.368, "positions_angstrom": {"B": [[1.46, 5.63, 8.03], [5.93, 6.37, 0.99], [0.9, 9.13, 9.8], [2.68, 6.74, 5.28], [6.19, 2.1, 3.98], [0.25, 9.77, 5.89], [10.12, 1.99, 0.3], [3.07, 7.25, 0.97], [0.2, 0.19, 4.22]], "Co": [[1.07, 3.05, 1.45], [8.17, 5.14, 6.22], [9.81, 5.07, 7.85], [0.81, 0.37, 1.04], [4.41, 10.02, 9.73], [1.92, 5.52, 1.75], [9.31, 2.76, 8.9], [2.82, 4.09, 8.09], [2.59, 6.03, 9.76], [5.02, 3.03, 0.94], [2.02, 8.6, 5.26], [6.85, 3.35, 7.71], [10.01, 0.32, 9.28], [5.9, 0.88, 8.43], [7.76, 7.61, 6.06], [10.03, 4.48, 5.04], [0.5, 7.24, 9.0], [0.09, 1.07, 7.14], [9.32, 6.18, 0.25], [3.29, 3.32, 2.59], [2.7, 7.17, 7.33], [0.15, 2.14, 4.89], [1.05, 6.58, 3.86], [1.13, 7.76, 1.0], [2.24, 0.26, 9.38], [8.91, 6.39, 4.28], [4.81, 1.28, 2.61], [1.72, 5.16, 6.01], [4.21, 5.46, 1.51], [4.86, 7.93, 0.62], [1.36, 2.35, 9.44], [6.4, 5.89, 7.31], [8.45, 0.85, 0.64], [7.12, 2.47, 2.04], [8.91, 3.58, 0.8], [3.04, 1.51, 0.96], [3.05, 9.56, 1.45], [7.93, 4.82, 9.18], [7.2, 7.03, 10.09], [9.31, 8.63, 0.04], [9.63, 1.95, 2.59], [1.26, 9.17, 3.01], [8.16, 2.2, 4.4], [1.89, 0.6, 5.44], [8.83, 2.84, 6.51], [0.74, 3.32, 7.26], [7.4, 9.58, 9.37], [9.25, 9.21, 7.52], [6.83, 4.64, 1.06], [5.49, 3.96, 3.13], [2.78, 8.34, 9.51], [2.43, 3.05, 5.51], [6.55, 5.93, 4.63], [9.65, 7.57, 2.33], [5.46, 6.84, 2.88], [6.51, 1.54, 6.15], [6.84, 9.54, 6.78], [9.79, 8.59, 4.48], [3.66, 5.33, 4.09], [8.63, 0.13, 5.43], [7.67, 6.45, 2.25], [2.9, 3.83, 0.2], [3.5, 10.0, 4.01], [8.44, 7.08, 8.24], [5.85, 10.35, 4.66], [7.29, 8.78, 1.38], [2.45, 1.68, 7.42], [8.13, 1.0, 7.87]], "Fe": [[4.08, 2.08, 9.31], [0.59, 4.63, 9.92], [7.41, 8.42, 3.83], [6.92, 2.52, 9.9], [7.95, 4.28, 3.39], [7.27, 0.41, 2.93], [4.23, 5.34, 6.49], [1.42, 9.32, 7.59], [5.21, 9.18, 2.64], [5.99, 0.47, 0.72], [1.87, 1.32, 3.12], [4.25, 1.91, 4.79], [6.15, 3.8, 5.42], [10.0, 5.08, 2.27], [3.12, 7.54, 3.09], [9.39, 9.88, 2.49], [4.59, 2.79, 7.1], [1.39, 4.03, 3.65]], "Sc": [[5.11, 4.88, 9.33], [5.34, 7.91, 8.4], [4.95, 7.83, 5.29], [4.05, 10.23, 6.9], [0.14, 7.1, 6.4]]}}, "density": {"method": "The volume that VASP's r²SCAN gave after the learned potential's quench.", "known_error": "Against 31 measured amorphous metals it was 3% high on average, and its root-mean-square error in a change was 9%.", "g_per_cm3": 7.95}}